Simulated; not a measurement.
{"formula": "Ru2CuZn9", "space_group": "P4/mmm", "property": "magnetic moments under pressure", "method": {"name": "r²SCAN, from cells of slightly less and more volume with the shape and atoms relaxed, at 0 K", "program": "dft", "known_error": "In our tests of r²SCAN on three strongly magnetic metals, the net moment's fall with pressure was within 12% of the measured one in two of them, but three times too small in YFe₂, and in 29 crystals whose d ln m/d ln V was 1 or more, another meta-GGA found no magnetic order in half, and typically differed by a factor of two in the rest."}, "caution": "Some of these results are doubtful; see the notes after them.", "structure": {"cell": {"a": 3.722, "c": 11.576}, "sites": [["Ru", "2g", 0, 0, 0.3381], ["Cu", "1a", 0, 0, 0], ["Zn", "1c", 0.5, 0.5, 0], ["Zn", "2e", 0, 0.5, 0.5], ["Zn", "2h", 0.5, 0.5, 0.3289], ["Zn", "4i", 0, 0.5, 0.1648]], "relaxed_in": "r²SCAN", "starting_structure": "a calculated one from the Alexandria database"}, "values": {"log_moment_slope_with_log_volume": null, "hydrostatic_bulk_modulus_GPa": null}, "ground_state": {"method": "r²SCAN", "program": "dft", "energy_above_hull_meV_per_atom": 34, "magnetic_order": "antiferromagnetic", "kind_of_order_is_decided_in_this_method": false}, "notes_on_the_results": {"notes": ["Under pressure the cell's shape doesn't follow smoothly, so the numbers that follow may be far off, and don't count as results. With 2% less and more volume (steps of 0.02 in ln V), and the shape and atoms relaxed, in the same magnetic order, the pressure changes by +2.65 and −2.70 GPa, which is a bulk modulus of 134 GPa. Each 1% of volume changes a by 0.20% and c by 0.60%. The moments are lost when squeezed, so no slope is given. From the squeezed cell to the stretched one, the integral of the spin density's size is 0.000, 0.095 and 0.111 μB per atom.", "In this method a strain lowers the structure's energy, so it is mechanically unstable, and these results are for it with its symmetry kept.", "The remaining notes are on the crystal's structure and ground state.", "The magnetic order is undecided, since the lowest states are too close to rank with confidence. DFT often gives a metal weak moments that the real one lacks, so this one's may not be real.", "The ground state leaves out spin–orbit coupling, which is strong on Ru, and can change or remove the moments, and with them the order and any gap."]}, "run_times": {"this_property": ["r²SCAN relaxation in a fixed cell, 9 runs (24 atoms, 507 k-points, spin-polarised): from 71 s (3 steps) to 4.7 min (6 steps) on 16 vCPUs, summing to 20 min."]}}